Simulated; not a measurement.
{"material": "amorphous InTaO₄ on GaN", "family": "amorphous insulators on GaN and silicon carbide", "design": {"channel": "GaN", "host": "In", "guest": "Ta", "share": 0.5, "nitrogen": 0}, "what": "one periodic stack of amorphous InTaO₄ and GaN(0001), with two interfaces", "formula": "Ga120In18Ta18H18N120O81", "method": "Quenched from the melt with the learned potential PET-MAD, and partly relaxed in r²SCAN with the channel's inner planes held. The barriers use this stack's line-up, HSE06 edges for the channel, and dielectric-dependent PBE0 edges for the vibrating glass. The channel is two mirrored halves, whose backs are capped with hydrogen and face each other across a gap.", "check_against_measurements": {"summary": "Barriers for holes were compared with 18 photoemission values from three groups, mostly of simple oxides on GaN. A change of insulator within one group's values was 0.63 eV off, against 1.03 eV for predicting no change, but among the metal oxides alone it was hardly better than predicting no change. Barriers for electrons failed the same check (1.6 eV off, no better than no change), and oxynitrides, the interface's own dipole and the other properties are unchecked.", "properties": {"barrier for holes": {"bar": "missed, with an error in a change of 0.63 eV, where 0.5 was allowed and predicting no change gives 1.03", "least_change_taken_as_resolved": "0.65 eV"}}, "failed": {"barrier for electrons": "an error in a change of 1.63 eV, against a bar of 0.50 and 1.60 for predicting no change"}}, "known_limit": "Against 12 measured cases on GaN and SiC, ten of this method's conduction edges were within about 0.8 eV, as often high as low. MgO's was about 3 eV too low, and that of an oxide of Al and Ti 1.5 eV too high. So a change in the barrier for electrons between insulators was no better than predicting none.", "caveats": ["By our own rule, a cell is partly crystallised if its cations' strongest Bragg peak is over half a perfect crystal's. Glassy ones have 0.15 to 0.4 of it, and some lie between.", "The hybrid's gaps of these glasses can miss those of real films by about 2 eV either way. Silica's is 9.9 eV against a measured 8.9 (Afanas'ev and Stesmans, 2000), and MgO's barriers on GaN are 2.3 eV for holes and 0.1 for electrons, against a measured 1.2 and 2.8 (Supardan and colleagues, 2019)."], "against_photoemission": "This very pair wasn't compared. In the check's Ta₂O₅ on GaN, the insulator's conduction edge over the channel's valence edge is 0.78 eV above one group's measured value, and the barrier for holes is 0.44 eV above one group's measured value. This design may miss by another amount.", "quench_ps": 13.8, "partly_crystallised": false, "strongest_bragg_peak_of_the_cations": 0.32, "barriers_ev": {"electrons": 0.31, "holes": 1.25}, "r2scan_gap_at_one_k_point_ev": 1.937, "largest_force_left_ev_angstrom": 0.083, "structure_from_learned_potential": {"lattice_angstrom": [[9.567, 5.524, 0.0], [-9.567, 5.524, 0.0], [0.0, 0.0, 47.28]], "sites_fractional": [["Ga", 0.0028, 0.5071, 0.5925], ["Ga", 0.1692, 0.8371, 0.5943], ["Ga", 0.9987, 0.9959, 0.5933], ["Ga", 0.1689, 0.3368, 0.5925], ["Ga", 0.3341, 0.6737, 0.5919], ["Ga", 0.338, 0.1682, 0.5909], ["Ga", 0.5013, 0.5047, 0.5929], ["Ga", 0.6646, 0.8374, 0.5935], ["Ga", 0.5022, 0.0049, 0.5917], ["Ga", 0.6718, 0.3402, 0.5946], ["Ga", 0.8306, 0.6657, 0.5956], ["Ga", 0.8357, 0.1707, 0.5928], ["N", 0.1675, 0.6714, 0.5791], ["N", 0.3359, 0.0027, 0.5787], ["N", 0.1665, 0.1665, 0.5801], ["N", 0.3341, 0.5042, 0.58], ["N", 0.502, 0.8383, 0.5783], ["N", 0.5058, 0.34, 0.5796], ["N", 0.668, 0.671, 0.5806], ["N", 0.8341, 0.0021, 0.5801], ["N", 0.6705, 0.1738, 0.5799], ["N", 0.8341, 0.5041, 0.5797], ["N", 0.9972, 0.8298, 0.5805], ["N", 0.0037, 0.3389, 0.5801], ["Ga", 0.1667, 0.6676, 0.5383], ["Ga", 0.3334, 0.9996, 0.538], ["Ga", 0.1662, 0.1662, 0.5385], ["Ga", 0.3336, 0.5008, 0.5384], ["Ga", 0.5007, 0.8341, 0.5379], ["Ga", 0.5019, 0.3347, 0.5385], ["Ga", 0.6677, 0.6675, 0.539], ["Ga", 0.8332, 0.9999, 0.5388], ["Ga", 0.6672, 0.1681, 0.5386], ["Ga", 0.8329, 0.5007, 0.5388], ["Ga", 0.9994, 0.832, 0.5391], ["Ga", 0.0005, 0.3343, 0.5385], ["N", 0.0, 0.5, 0.525], ["N", 0.1667, 0.8333, 0.525], ["N", 0.0, 0.0, 0.525], ["N", 0.1667, 0.3333, 0.525], ["N", 0.3333, 0.6667, 0.525], ["N", 0.3333, 0.1667, 0.525], ["N", 0.5, 0.5, 0.525], ["N", 0.6667, 0.8333, 0.525], ["N", 0.5, 0.0, 0.525], ["N", 0.6667, 0.3333, 0.525], ["N", 0.8333, 0.6667, 0.525], ["N", 0.8333, 0.1667, 0.525], ["Ga", 0.0, 0.5, 0.4836], ["Ga", 0.1667, 0.8333, 0.4836], ["Ga", 0.0, 0.0, 0.4836], ["Ga", 0.1667, 0.3333, 0.4836], ["Ga", 0.3333, 0.6667, 0.4836], ["Ga", 0.3333, 0.1667, 0.4836], ["Ga", 0.5, 0.5, 0.4836], ["Ga", 0.6667, 0.8333, 0.4836], ["Ga", 0.5, 0.0, 0.4836], ["Ga", 0.6667, 0.3333, 0.4836], ["Ga", 0.8333, 0.6667, 0.4836], ["Ga", 0.8333, 0.1667, 0.4836], ["N", 0.1667, 0.6667, 0.47], ["N", 0.3333, 1.0, 0.47], ["N", 0.1667, 0.1667, 0.47], ["N", 0.3333, 0.5, 0.47], ["N", 0.5, 0.8333, 0.47], ["N", 0.5, 0.3333, 0.47], ["N", 0.6667, 0.6667, 0.47], ["N", 0.8333, 1.0, 0.47], ["N", 0.6667, 0.1667, 0.47], ["N", 0.8333, 0.5, 0.47], ["N", 0.0, 0.8333, 0.47], ["N", 1.0, 0.3333, 0.47], ["Ga", 0.1667, 0.6667, 0.4286], ["Ga", 0.3333, 1.0, 0.4286], ["Ga", 0.1667, 0.1667, 0.4286], ["Ga", 0.3333, 0.5, 0.4286], ["Ga", 0.5, 0.8333, 0.4286], ["Ga", 0.5, 0.3333, 0.4286], ["Ga", 0.6667, 0.6667, 0.4286], ["Ga", 0.8333, 1.0, 0.4286], ["Ga", 0.6667, 0.1667, 0.4286], ["Ga", 0.8333, 0.5, 0.4286], ["Ga", 0.0, 0.8333, 0.4286], ["Ga", 1.0, 0.3333, 0.4286], ["N", 0.0, 0.5, 0.4151], ["N", 0.1667, 0.8333, 0.4151], ["N", 0.0, 0.0, 0.4151], ["N", 0.1667, 0.3333, 0.4151], ["N", 0.3333, 0.6667, 0.4151], ["N", 0.3333, 0.1667, 0.4151], ["N", 0.5, 0.5, 0.4151], ["N", 0.6667, 0.8333, 0.4151], ["N", 0.5, 0.0, 0.4151], ["N", 0.6667, 0.3333, 0.4151], ["N", 0.8333, 0.6667, 0.4151], ["N", 0.8333, 0.1667, 0.4151], ["Ga", 0.0, 0.5, 0.3737], ["Ga", 0.1667, 0.8333, 0.3737], ["Ga", 0.0, 0.0, 0.3737], ["Ga", 0.1667, 0.3333, 0.3737], ["Ga", 0.3333, 0.6667, 0.3737], ["Ga", 0.3333, 0.1667, 0.3737], ["Ga", 0.5, 0.5, 0.3737], ["Ga", 0.6667, 0.8333, 0.3737], ["Ga", 0.5, 0.0, 0.3737], ["Ga", 0.6667, 0.3333, 0.3737], ["Ga", 0.8333, 0.6667, 0.3737], ["Ga", 0.8333, 0.1667, 0.3737], ["N", 0.1667, 0.6667, 0.3602], ["N", 0.3333, 1.0, 0.3602], ["N", 0.1667, 0.1667, 0.3602], ["N", 0.3333, 0.5, 0.3602], ["N", 0.5, 0.8333, 0.3602], ["N", 0.5, 0.3333, 0.3602], ["N", 0.6667, 0.6667, 0.3602], ["N", 0.8333, 1.0, 0.3602], ["N", 0.6667, 0.1667, 0.3602], ["N", 0.8333, 0.5, 0.3602], ["N", 0.0, 0.8333, 0.3602], ["N", 1.0, 0.3333, 0.3602], ["H", 0.3333, 1.0, 0.3386], ["H", 0.1667, 0.1667, 0.3386], ["H", 0.3333, 0.5, 0.3386], ["H", 0.5, 0.8333, 0.3386], ["H", 0.6667, 0.6667, 0.3386], ["H", 0.6667, 0.1667, 0.3386], ["H", 0.8333, 0.5, 0.3386], ["H", 0.0, 0.8333, 0.3386], ["H", 1.0, 0.3333, 0.3386], ["Ga", 0.0001, 0.4986, 0.0016], ["Ga", 0.165, 0.8293, 0.9975], ["Ga", 0.9981, 0.9953, 1.0], ["Ga", 0.1672, 0.3304, 0.0005], ["Ga", 0.3316, 0.6618, 0.0033], ["Ga", 0.3262, 0.163, 0.0014], ["Ga", 0.4991, 0.4977, 0.9987], ["Ga", 0.6597, 0.8364, 0.9968], ["Ga", 0.4964, 0.9988, 1.0], ["Ga", 0.659, 0.3263, 0.0007], ["Ga", 0.8309, 0.6629, 0.9998], ["Ga", 0.8348, 0.1724, 0.9986], ["N", 0.1653, 0.6672, 0.0144], ["N", 0.3282, 0.9947, 0.0133], ["N", 0.1594, 0.1609, 0.015], ["N", 0.3344, 0.4956, 0.0142], ["N", 0.4969, 0.8329, 0.014], ["N", 0.4942, 0.3305, 0.0143], ["N", 0.6655, 0.6709, 0.012], ["N", 0.8308, 0.0004, 0.0112], ["N", 0.6649, 0.1631, 0.0136], ["N", 0.8292, 0.4949, 0.0135], ["N", 0.9992, 0.829, 0.0126], ["N", 0.0018, 0.3328, 0.0142], ["Ga", 0.1664, 0.6676, 0.0552], ["Ga", 0.3324, 0.9986, 0.0545], ["Ga", 0.1657, 0.1659, 0.0553], ["Ga", 0.3338, 0.4985, 0.0551], ["Ga", 0.5007, 0.834, 0.0549], ["Ga", 0.4991, 0.3333, 0.055], ["Ga", 0.6663, 0.6678, 0.0538], ["Ga", 0.8327, 0.0001, 0.0536], ["Ga", 0.6667, 0.1662, 0.0547], ["Ga", 0.8327, 0.4993, 0.0548], ["Ga", 0.0007, 0.8328, 0.0543], ["Ga", 0.0004, 0.3328, 0.055], ["N", 0.0, 0.5, 0.0685], ["N", 0.1667, 0.8333, 0.0685], ["N", 0.0, 0.0, 0.0685], ["N", 0.1667, 0.3333, 0.0685], ["N", 0.3333, 0.6667, 0.0685], ["N", 0.3333, 0.1667, 0.0685], ["N", 0.5, 0.5, 0.0685], ["N", 0.6667, 0.8333, 0.0685], ["N", 0.5, 0.0, 0.0685], ["N", 0.6667, 0.3333, 0.0685], ["N", 0.8333, 0.6667, 0.0685], ["N", 0.8333, 0.1667, 0.0685], ["Ga", 0.0, 0.5, 0.1099], ["Ga", 0.1667, 0.8333, 0.1099], ["Ga", 0.0, 0.0, 0.1099], ["Ga", 0.1667, 0.3333, 0.1099], ["Ga", 0.3333, 0.6667, 0.1099], ["Ga", 0.3333, 0.1667, 0.1099], ["Ga", 0.5, 0.5, 0.1099], ["Ga", 0.6667, 0.8333, 0.1099], ["Ga", 0.5, 0.0, 0.1099], ["Ga", 0.6667, 0.3333, 0.1099], ["Ga", 0.8333, 0.6667, 0.1099], ["Ga", 0.8333, 0.1667, 0.1099], ["N", 0.1667, 0.6667, 0.1234], ["N", 0.3333, 1.0, 0.1234], ["N", 0.1667, 0.1667, 0.1234], ["N", 0.3333, 0.5, 0.1234], ["N", 0.5, 0.8333, 0.1234], ["N", 0.5, 0.3333, 0.1234], ["N", 0.6667, 0.6667, 0.1234], ["N", 0.8333, 1.0, 0.1234], ["N", 0.6667, 0.1667, 0.1234], ["N", 0.8333, 0.5, 0.1234], ["N", 0.0, 0.8333, 0.1234], ["N", 1.0, 0.3333, 0.1234], ["Ga", 0.1667, 0.6667, 0.1648], ["Ga", 0.3333, 1.0, 0.1648], ["Ga", 0.1667, 0.1667, 0.1648], ["Ga", 0.3333, 0.5, 0.1648], ["Ga", 0.5, 0.8333, 0.1648], ["Ga", 0.5, 0.3333, 0.1648], ["Ga", 0.6667, 0.6667, 0.1648], ["Ga", 0.8333, 1.0, 0.1648], ["Ga", 0.6667, 0.1667, 0.1648], ["Ga", 0.8333, 0.5, 0.1648], ["Ga", 0.0, 0.8333, 0.1648], ["Ga", 1.0, 0.3333, 0.1648], ["N", 0.0, 0.5, 0.1783], ["N", 0.1667, 0.8333, 0.1783], ["N", 0.0, 0.0, 0.1783], ["N", 0.1667, 0.3333, 0.1783], ["N", 0.3333, 0.6667, 0.1783], ["N", 0.3333, 0.1667, 0.1783], ["N", 0.5, 0.5, 0.1783], ["N", 0.6667, 0.8333, 0.1783], ["N", 0.5, 0.0, 0.1783], ["N", 0.6667, 0.3333, 0.1783], ["N", 0.8333, 0.6667, 0.1783], ["N", 0.8333, 0.1667, 0.1783], ["Ga", 0.0, 0.5, 0.2197], ["Ga", 0.1667, 0.8333, 0.2197], ["Ga", 0.0, 0.0, 0.2197], ["Ga", 0.1667, 0.3333, 0.2197], ["Ga", 0.3333, 0.6667, 0.2197], ["Ga", 0.3333, 0.1667, 0.2197], ["Ga", 0.5, 0.5, 0.2197], ["Ga", 0.6667, 0.8333, 0.2197], ["Ga", 0.5, 0.0, 0.2197], ["Ga", 0.6667, 0.3333, 0.2197], ["Ga", 0.8333, 0.6667, 0.2197], ["Ga", 0.8333, 0.1667, 0.2197], ["N", 0.1667, 0.6667, 0.2333], ["N", 0.3333, 1.0, 0.2333], ["N", 0.1667, 0.1667, 0.2333], ["N", 0.3333, 0.5, 0.2333], ["N", 0.5, 0.8333, 0.2333], ["N", 0.5, 0.3333, 0.2333], ["N", 0.6667, 0.6667, 0.2333], ["N", 0.8333, 1.0, 0.2333], ["N", 0.6667, 0.1667, 0.2333], ["N", 0.8333, 0.5, 0.2333], ["N", 0.0, 0.8333, 0.2333], ["N", 1.0, 0.3333, 0.2333], ["H", 0.3333, 1.0, 0.2548], ["H", 0.1667, 0.1667, 0.2548], ["H", 0.3333, 0.5, 0.2548], ["H", 0.5, 0.8333, 0.2548], ["H", 0.6667, 0.6667, 0.2548], ["H", 0.6667, 0.1667, 0.2548], ["H", 0.8333, 0.5, 0.2548], ["H", 0.0, 0.8333, 0.2548], ["H", 1.0, 0.3333, 0.2548], ["Ta", 0.8894, 0.207, 0.8295], ["O", 0.4062, 0.2044, 0.8064], ["O", 0.5555, 0.3489, 0.9103], ["O", 0.63, 0.8205, 0.6321], ["In", 0.2781, 0.463, 0.7524], ["Ta", 0.0315, 0.5039, 0.7826], ["O", 0.5684, 0.787, 0.8129], ["O", 0.3175, 0.6373, 0.9649], ["Ta", 0.7228, 0.8223, 0.8337], ["O", 0.4839, 0.4991, 0.6326], ["O", 0.831, 0.2385, 0.9004], ["O", 0.6241, 0.3188, 0.9629], ["O", 0.1716, 0.5455, 0.7195], ["O", 0.8788, 0.3651, 0.6794], ["In", 0.9386, 0.8069, 0.931], ["O", 0.6531, 0.3146, 0.7897], ["O", 0.8002, 0.9983, 0.8513], ["O", 0.2102, 0.6614, 0.7771], ["O", 0.9647, 0.1276, 0.6953], ["In", 0.4345, 0.1595, 0.9349], ["O", 0.2869, 0.1344, 0.9639], ["O", 0.9756, 0.7386, 0.8926], ["O", 0.6529, 0.0011, 0.6763], ["O", 0.017, 0.1616, 0.8077], ["O", 0.3513, 0.3704, 0.7821], ["O", 0.4448, 0.6571, 0.7473], ["O", 0.8657, 0.7494, 0.8369], ["In", 0.0707, 0.8864, 0.6591], ["O", 0.483, 0.708, 0.6786], ["In", 0.3626, 0.7099, 0.7125], ["Ta", 0.8031, 0.6455, 0.8738], ["O", 0.5402, 0.0888, 0.9091], ["O", 0.3687, 0.8812, 0.6834], ["O", 0.0051, 0.9807, 0.9601], ["Ta", 0.6631, 0.4821, 0.9392], ["O", 0.9638, 0.3896, 0.8167], ["O", 0.7635, 0.7884, 0.6908], ["In", 0.8976, 0.066, 0.7702], ["O", 0.0831, 0.3723, 0.7693], ["O", 0.8496, 0.228, 0.9614], ["O", 0.1791, 0.3046, 0.9627], ["O", 0.4882, 0.0134, 0.961], ["O", 0.3399, 0.163, 0.7177], ["Ta", 0.5519, 0.3374, 0.7072], ["In", 0.6783, 0.2801, 0.8867], ["In", 0.642, 0.668, 0.6576], ["O", 0.7578, 0.1203, 0.7937], ["O", 0.3758, 0.2064, 0.6292], ["In", 0.752, 0.9674, 0.7088], ["O", 0.517, 0.9248, 0.73], ["O", 0.1937, 0.1643, 0.6716], ["O", 0.7507, 0.4664, 0.8642], ["O", 0.034, 0.509, 0.9633], ["O", 0.8517, 0.1832, 0.6316], ["O", 0.3775, 0.793, 0.9192], ["In", 0.549, 0.8397, 0.7718], ["O", 0.9793, 0.6321, 0.8019], ["Ta", 0.1546, 0.1303, 0.7148], ["Ta", 0.8684, 0.5106, 0.658], ["Ta", 0.3391, 0.319, 0.6509], ["O", 0.8224, 0.4371, 0.9245], ["Ta", 0.553, 0.9365, 0.9312], ["O", 0.7184, 0.483, 0.6923], ["O", 0.848, 0.1747, 0.7355], ["O", 0.2716, 0.9149, 0.7371], ["O", 0.5265, 0.1828, 0.6828], ["O", 0.3442, 0.7179, 0.6294], ["O", 0.5621, 0.4203, 0.7444], ["O", 0.7074, 0.358, 0.6342], ["O", 0.8034, 0.6401, 0.6354], ["Ta", 0.4265, 0.0187, 0.7148], ["In", 0.8844, 0.729, 0.7131], ["O", 0.4463, 0.3971, 0.6848], ["Ta", 0.5437, 0.4034, 0.784], ["In", 0.9939, 0.1486, 0.6525], ["Ta", 0.2073, 0.6665, 0.9406], ["O", 0.831, 0.6471, 0.9608], ["O", 0.1533, 0.793, 0.9571], ["In", 0.7425, 0.2459, 0.7596], ["O", 0.9777, 0.6795, 0.6796], ["O", 0.2596, 0.162, 0.9127], ["In", 0.1976, 0.1503, 0.7955], ["O", 0.9927, 0.2316, 0.8621], ["O", 0.1109, 0.5218, 0.9144], ["O", 0.1058, 0.9182, 0.796], ["O", 0.9685, 0.9927, 0.9071], ["O", 0.0254, 0.2331, 0.9195], ["O", 0.7046, 0.1897, 0.8455], ["O", 0.8989, 0.7298, 0.755], ["Ta", 0.1327, 0.1527, 0.9382], ["O", 0.9975, 0.5379, 0.6308], ["O", 0.5749, 0.194, 0.7331], ["Ta", 0.4802, 0.8467, 0.6533], ["Ta", 0.9016, 0.7448, 0.7942], ["O", 0.1966, 0.878, 0.6311], ["In", 0.0063, 0.3469, 0.7136], ["Ta", 0.8861, 0.0949, 0.8924], ["O", 0.5331, 0.5047, 0.9604], ["Ta", 0.9396, 0.3643, 0.9327], ["O", 0.8407, 0.8843, 0.7987], ["O", 0.6791, 0.5805, 0.7954], ["O", 0.5292, 0.0147, 0.6304], ["O", 0.6273, 0.8701, 0.9595], ["O", 0.9807, 0.9774, 0.6324], ["O", 0.7254, 0.6363, 0.9116], ["In", 0.5539, 0.1293, 0.8146], ["O", 0.9022, 0.4528, 0.7529], ["O", 0.091, 0.0925, 0.7535], ["O", 0.1963, 0.3197, 0.718], ["O", 0.7018, 0.9691, 0.9054], ["In", 0.6893, 0.1831, 0.6566], ["O", 0.6557, 0.6947, 0.8635], ["O", 0.0562, 0.9349, 0.7013], ["In", 0.242, 0.8604, 0.7799], ["O", 0.7365, 0.8971, 0.7493], ["O", 0.1823, 0.3263, 0.6326], ["O", 0.4509, 0.9526, 0.7902]]}, "structure_after_r2scan": {"lattice_angstrom": [[9.567, 5.524, 0.0], [-9.567, 5.524, 0.0], [0.0, 0.0, 47.28]], "sites_fractional": [["Ga", 0.0045, 0.506, 0.5931], ["Ga", 0.1698, 0.8364, 0.5947], ["Ga", 0.9994, 0.9964, 0.5932], ["Ga", 0.1706, 0.3364, 0.5925], ["Ga", 0.3344, 0.6716, 0.5919], ["Ga", 0.3385, 0.1675, 0.5912], ["Ga", 0.5028, 0.5036, 0.5928], ["Ga", 0.666, 0.8357, 0.5935], ["Ga", 0.5029, 0.003, 0.5917], ["Ga", 0.6733, 0.3396, 0.5949], ["Ga", 0.8345, 0.6668, 0.5956], ["Ga", 0.8371, 0.1697, 0.593], ["N", 0.1683, 0.6705, 0.5793], ["N", 0.3366, 0.0017, 0.5791], ["N", 0.168, 0.1664, 0.5801], ["N", 0.336, 0.5035, 0.5798], ["N", 0.5027, 0.8366, 0.5785], ["N", 0.5071, 0.3386, 0.5798], ["N", 0.6701, 0.6696, 0.5807], ["N", 0.8342, 0.0013, 0.58], ["N", 0.6712, 0.1729, 0.5802], ["N", 0.836, 0.5037, 0.5802], ["N", 0.9991, 0.8309, 0.5803], ["N", 0.0049, 0.338, 0.5802], ["Ga", 0.1666, 0.6675, 0.5385], ["Ga", 0.3333, 0.9994, 0.5382], ["Ga", 0.1663, 0.1662, 0.5385], ["Ga", 0.3338, 0.5007, 0.5384], ["Ga", 0.5006, 0.8338, 0.538], ["Ga", 0.502, 0.3345, 0.5385], ["Ga", 0.668, 0.6674, 0.539], ["Ga", 0.8332, 0.9999, 0.5387], ["Ga", 0.6673, 0.1681, 0.5387], ["Ga", 0.8334, 0.5008, 0.5389], ["Ga", 0.9996, 0.8322, 0.539], ["Ga", 0.0007, 0.3344, 0.5386], ["N", 0.0, 0.5, 0.525], ["N", 0.1667, 0.8333, 0.525], ["N", 0.0, 0.0, 0.525], ["N", 0.1667, 0.3333, 0.525], ["N", 0.3333, 0.6667, 0.525], ["N", 0.3333, 0.1667, 0.525], ["N", 0.5, 0.5, 0.525], ["N", 0.6667, 0.8333, 0.525], ["N", 0.5, 0.0, 0.525], ["N", 0.6667, 0.3333, 0.525], ["N", 0.8333, 0.6667, 0.525], ["N", 0.8333, 0.1667, 0.525], ["Ga", 0.0, 0.5, 0.4836], ["Ga", 0.1667, 0.8333, 0.4836], ["Ga", 0.0, 0.0, 0.4836], ["Ga", 0.1667, 0.3333, 0.4836], ["Ga", 0.3333, 0.6667, 0.4836], ["Ga", 0.3333, 0.1667, 0.4836], ["Ga", 0.5, 0.5, 0.4836], ["Ga", 0.6667, 0.8333, 0.4836], ["Ga", 0.5, 0.0, 0.4836], ["Ga", 0.6667, 0.3333, 0.4836], ["Ga", 0.8333, 0.6667, 0.4836], ["Ga", 0.8333, 0.1667, 0.4836], ["N", 0.1667, 0.6667, 0.47], ["N", 0.3333, 1.0, 0.47], ["N", 0.1667, 0.1667, 0.47], ["N", 0.3333, 0.5, 0.47], ["N", 0.5, 0.8333, 0.47], ["N", 0.5, 0.3333, 0.47], ["N", 0.6667, 0.6667, 0.47], ["N", 0.8333, 1.0, 0.47], ["N", 0.6667, 0.1667, 0.47], ["N", 0.8333, 0.5, 0.47], ["N", 0.0, 0.8333, 0.47], ["N", 1.0, 0.3333, 0.47], ["Ga", 0.1667, 0.6667, 0.4286], ["Ga", 0.3333, 1.0, 0.4286], ["Ga", 0.1667, 0.1667, 0.4286], ["Ga", 0.3333, 0.5, 0.4286], ["Ga", 0.5, 0.8333, 0.4286], ["Ga", 0.5, 0.3333, 0.4286], ["Ga", 0.6667, 0.6667, 0.4286], ["Ga", 0.8333, 1.0, 0.4286], ["Ga", 0.6667, 0.1667, 0.4286], ["Ga", 0.8333, 0.5, 0.4286], ["Ga", 0.0, 0.8333, 0.4286], ["Ga", 1.0, 0.3333, 0.4286], ["N", 0.0, 0.5, 0.4151], ["N", 0.1667, 0.8333, 0.4151], ["N", 0.0, 0.0, 0.4151], ["N", 0.1667, 0.3333, 0.4151], ["N", 0.3333, 0.6667, 0.4151], ["N", 0.3333, 0.1667, 0.4151], ["N", 0.5, 0.5, 0.4151], ["N", 0.6667, 0.8333, 0.4151], ["N", 0.5, 0.0, 0.4151], ["N", 0.6667, 0.3333, 0.4151], ["N", 0.8333, 0.6667, 0.4151], ["N", 0.8333, 0.1667, 0.4151], ["Ga", 0.0, 0.5, 0.3737], ["Ga", 0.1667, 0.8333, 0.3737], ["Ga", 0.0, 0.0, 0.3737], ["Ga", 0.1667, 0.3333, 0.3737], ["Ga", 0.3333, 0.6667, 0.3737], ["Ga", 0.3333, 0.1667, 0.3737], ["Ga", 0.5, 0.5, 0.3737], ["Ga", 0.6667, 0.8333, 0.3737], ["Ga", 0.5, 0.0, 0.3737], ["Ga", 0.6667, 0.3333, 0.3737], ["Ga", 0.8333, 0.6667, 0.3737], ["Ga", 0.8333, 0.1667, 0.3737], ["N", 0.1667, 0.6667, 0.3602], ["N", 0.3333, 1.0, 0.3602], ["N", 0.1667, 0.1667, 0.3602], ["N", 0.3333, 0.5, 0.3602], ["N", 0.5, 0.8333, 0.3602], ["N", 0.5, 0.3333, 0.3602], ["N", 0.6667, 0.6667, 0.3602], ["N", 0.8333, 1.0, 0.3602], ["N", 0.6667, 0.1667, 0.3602], ["N", 0.8333, 0.5, 0.3602], ["N", 0.0, 0.8333, 0.3602], ["N", 1.0, 0.3333, 0.3602], ["H", 0.3333, 1.0, 0.3386], ["H", 0.1667, 0.1667, 0.3386], ["H", 0.3333, 0.5, 0.3386], ["H", 0.5, 0.8333, 0.3386], ["H", 0.6667, 0.6667, 0.3386], ["H", 0.6667, 0.1667, 0.3386], ["H", 0.8333, 0.5, 0.3386], ["H", 0.0, 0.8333, 0.3386], ["H", 1.0, 0.3333, 0.3386], ["Ga", 0.9996, 0.4978, 0.0014], ["Ga", 0.1639, 0.8287, 0.9977], ["Ga", 0.9984, 0.9952, 0.0006], ["Ga", 0.167, 0.3297, 0.0005], ["Ga", 0.3313, 0.662, 0.0033], ["Ga", 0.327, 0.1638, 0.002], ["Ga", 0.5003, 0.498, 0.9987], ["Ga", 0.6593, 0.8362, 0.9974], ["Ga", 0.4962, 0.9987, 0.0001], ["Ga", 0.6598, 0.3267, 0.0011], ["Ga", 0.8305, 0.6621, 0.0], ["Ga", 0.8349, 0.1719, 0.999], ["N", 0.1648, 0.6669, 0.0142], ["N", 0.3277, 0.9945, 0.0132], ["N", 0.1598, 0.161, 0.0151], ["N", 0.3348, 0.4957, 0.0138], ["N", 0.4963, 0.8328, 0.0141], ["N", 0.4953, 0.3313, 0.0144], ["N", 0.6657, 0.6709, 0.012], ["N", 0.831, 1.0, 0.0114], ["N", 0.6648, 0.1628, 0.0137], ["N", 0.8298, 0.495, 0.0136], ["N", 0.9988, 0.8282, 0.0128], ["N", 0.0022, 0.333, 0.0142], ["Ga", 0.1662, 0.6675, 0.0551], ["Ga", 0.3322, 0.9985, 0.0545], ["Ga", 0.1657, 0.1661, 0.0555], ["Ga", 0.3338, 0.4985, 0.055], ["Ga", 0.5004, 0.8341, 0.055], ["Ga", 0.4994, 0.3336, 0.0551], ["Ga", 0.6662, 0.6677, 0.0539], ["Ga", 0.8327, 0.0001, 0.0538], ["Ga", 0.6666, 0.1661, 0.0548], ["Ga", 0.8328, 0.4993, 0.0548], ["Ga", 0.0006, 0.8326, 0.0545], ["Ga", 0.0004, 0.333, 0.055], ["N", 0.0, 0.5, 0.0685], ["N", 0.1667, 0.8333, 0.0685], ["N", 0.0, 0.0, 0.0685], ["N", 0.1667, 0.3333, 0.0685], ["N", 0.3333, 0.6667, 0.0685], ["N", 0.3333, 0.1667, 0.0685], ["N", 0.5, 0.5, 0.0685], ["N", 0.6667, 0.8333, 0.0685], ["N", 0.5, 0.0, 0.0685], ["N", 0.6667, 0.3333, 0.0685], ["N", 0.8333, 0.6667, 0.0685], ["N", 0.8333, 0.1667, 0.0685], ["Ga", 0.0, 0.5, 0.1099], ["Ga", 0.1667, 0.8333, 0.1099], ["Ga", 0.0, 0.0, 0.1099], ["Ga", 0.1667, 0.3333, 0.1099], ["Ga", 0.3333, 0.6667, 0.1099], ["Ga", 0.3333, 0.1667, 0.1099], ["Ga", 0.5, 0.5, 0.1099], ["Ga", 0.6667, 0.8333, 0.1099], ["Ga", 0.5, 0.0, 0.1099], ["Ga", 0.6667, 0.3333, 0.1099], ["Ga", 0.8333, 0.6667, 0.1099], ["Ga", 0.8333, 0.1667, 0.1099], ["N", 0.1667, 0.6667, 0.1234], ["N", 0.3333, 1.0, 0.1234], ["N", 0.1667, 0.1667, 0.1234], ["N", 0.3333, 0.5, 0.1234], ["N", 0.5, 0.8333, 0.1234], ["N", 0.5, 0.3333, 0.1234], ["N", 0.6667, 0.6667, 0.1234], ["N", 0.8333, 1.0, 0.1234], ["N", 0.6667, 0.1667, 0.1234], ["N", 0.8333, 0.5, 0.1234], ["N", 0.0, 0.8333, 0.1234], ["N", 1.0, 0.3333, 0.1234], ["Ga", 0.1667, 0.6667, 0.1648], ["Ga", 0.3333, 1.0, 0.1648], ["Ga", 0.1667, 0.1667, 0.1648], ["Ga", 0.3333, 0.5, 0.1648], ["Ga", 0.5, 0.8333, 0.1648], ["Ga", 0.5, 0.3333, 0.1648], ["Ga", 0.6667, 0.6667, 0.1648], ["Ga", 0.8333, 1.0, 0.1648], ["Ga", 0.6667, 0.1667, 0.1648], ["Ga", 0.8333, 0.5, 0.1648], ["Ga", 0.0, 0.8333, 0.1648], ["Ga", 1.0, 0.3333, 0.1648], ["N", 0.0, 0.5, 0.1783], ["N", 0.1667, 0.8333, 0.1783], ["N", 0.0, 0.0, 0.1783], ["N", 0.1667, 0.3333, 0.1783], ["N", 0.3333, 0.6667, 0.1783], ["N", 0.3333, 0.1667, 0.1783], ["N", 0.5, 0.5, 0.1783], ["N", 0.6667, 0.8333, 0.1783], ["N", 0.5, 0.0, 0.1783], ["N", 0.6667, 0.3333, 0.1783], ["N", 0.8333, 0.6667, 0.1783], ["N", 0.8333, 0.1667, 0.1783], ["Ga", 0.0, 0.5, 0.2197], ["Ga", 0.1667, 0.8333, 0.2197], ["Ga", 0.0, 0.0, 0.2197], ["Ga", 0.1667, 0.3333, 0.2197], ["Ga", 0.3333, 0.6667, 0.2197], ["Ga", 0.3333, 0.1667, 0.2197], ["Ga", 0.5, 0.5, 0.2197], ["Ga", 0.6667, 0.8333, 0.2197], ["Ga", 0.5, 0.0, 0.2197], ["Ga", 0.6667, 0.3333, 0.2197], ["Ga", 0.8333, 0.6667, 0.2197], ["Ga", 0.8333, 0.1667, 0.2197], ["N", 0.1667, 0.6667, 0.2333], ["N", 0.3333, 1.0, 0.2333], ["N", 0.1667, 0.1667, 0.2333], ["N", 0.3333, 0.5, 0.2333], ["N", 0.5, 0.8333, 0.2333], ["N", 0.5, 0.3333, 0.2333], ["N", 0.6667, 0.6667, 0.2333], ["N", 0.8333, 1.0, 0.2333], ["N", 0.6667, 0.1667, 0.2333], ["N", 0.8333, 0.5, 0.2333], ["N", 0.0, 0.8333, 0.2333], ["N", 1.0, 0.3333, 0.2333], ["H", 0.3333, 1.0, 0.2548], ["H", 0.1667, 0.1667, 0.2548], ["H", 0.3333, 0.5, 0.2548], ["H", 0.5, 0.8333, 0.2548], ["H", 0.6667, 0.6667, 0.2548], ["H", 0.6667, 0.1667, 0.2548], ["H", 0.8333, 0.5, 0.2548], ["H", 0.0, 0.8333, 0.2548], ["H", 1.0, 0.3333, 0.2548], ["Ta", 0.8837, 0.1845, 0.8296], ["O", 0.4039, 0.1869, 0.8065], ["O", 0.5589, 0.3463, 0.9102], ["O", 0.6323, 0.8138, 0.6322], ["In", 0.2782, 0.4532, 0.754], ["Ta", 0.0211, 0.4852, 0.7835], ["O", 0.5624, 0.7713, 0.8138], ["O", 0.3151, 0.6391, 0.9648], ["Ta", 0.7175, 0.8, 0.8337], ["O", 0.4902, 0.4962, 0.6326], ["O", 0.8346, 0.2283, 0.9002], ["O", 0.6286, 0.3197, 0.9631], ["O", 0.1763, 0.5367, 0.721], ["O", 0.8864, 0.3531, 0.6805], ["In", 0.9583, 0.8017, 0.9321], ["O", 0.6536, 0.2996, 0.7904], ["O", 0.7946, 0.9754, 0.8518], ["O", 0.1979, 0.6449, 0.7803], ["O", 0.9653, 0.1157, 0.6958], ["In", 0.4373, 0.159, 0.9348], ["O", 0.2942, 0.1438, 0.9642], ["O", 0.9893, 0.7281, 0.8937], ["O", 0.6536, 0.9931, 0.6762], ["O", 0.0137, 0.139, 0.8076], ["O", 0.3482, 0.3538, 0.7825], ["O", 0.4435, 0.6485, 0.7489], ["O", 0.879, 0.7473, 0.8379], ["In", 0.0304, 0.8496, 0.6564], ["O", 0.4891, 0.7011, 0.679], ["In", 0.3672, 0.699, 0.7129], ["Ta", 0.8173, 0.638, 0.8741], ["O", 0.5431, 0.0858, 0.9095], ["O", 0.3704, 0.8662, 0.6834], ["O", 0.0111, 0.9786, 0.9608], ["Ta", 0.6655, 0.4803, 0.9392], ["O", 0.9615, 0.3677, 0.817], ["O", 0.7714, 0.7791, 0.6905], ["In", 0.8984, 0.049, 0.7698], ["O", 0.0787, 0.357, 0.7693], ["O", 0.8498, 0.2216, 0.9615], ["O", 0.1719, 0.3005, 0.9627], ["O", 0.4857, 0.0107, 0.961], ["O", 0.3393, 0.1509, 0.7169], ["Ta", 0.5488, 0.3246, 0.7075], ["In", 0.6847, 0.2753, 0.8874], ["In", 0.6459, 0.661, 0.6577], ["O", 0.7533, 0.0958, 0.7936], ["O", 0.375, 0.2016, 0.6296], ["In", 0.7536, 0.9574, 0.7082], ["O", 0.5178, 0.915, 0.7304], ["O", 0.1959, 0.1718, 0.6725], ["O", 0.7648, 0.4597, 0.8642], ["O", 0.0316, 0.5057, 0.963], ["O", 0.8507, 0.1794, 0.6318], ["O", 0.3729, 0.7905, 0.9191], ["In", 0.5595, 0.832, 0.7725], ["O", 0.9492, 0.5943, 0.8029], ["Ta", 0.1531, 0.1174, 0.7143], ["Ta", 0.8725, 0.4938, 0.66], ["Ta", 0.3409, 0.3173, 0.6509], ["O", 0.8228, 0.4253, 0.9239], ["Ta", 0.5495, 0.931, 0.9314], ["O", 0.7148, 0.4606, 0.6911], ["O", 0.8445, 0.1568, 0.7362], ["O", 0.2694, 0.9016, 0.7362], ["O", 0.5232, 0.1686, 0.6826], ["O", 0.3436, 0.7052, 0.6299], ["O", 0.5634, 0.408, 0.7446], ["O", 0.7098, 0.3561, 0.6348], ["O", 0.8235, 0.6556, 0.6362], ["Ta", 0.4263, 0.006, 0.714], ["In", 0.8935, 0.7282, 0.7149], ["O", 0.4488, 0.3913, 0.6851], ["Ta", 0.5415, 0.3874, 0.7845], ["In", 0.9975, 0.1522, 0.6532], ["Ta", 0.2026, 0.6611, 0.9401], ["O", 0.832, 0.6429, 0.9611], ["O", 0.146, 0.7901, 0.9565], ["In", 0.7354, 0.2249, 0.7599], ["O", 0.9743, 0.6612, 0.6817], ["O", 0.2574, 0.1491, 0.9129], ["In", 0.1986, 0.1397, 0.7955], ["O", 0.9888, 0.2108, 0.8617], ["O", 0.1156, 0.5111, 0.9148], ["O", 0.1115, 0.8996, 0.797], ["O", 0.9662, 0.9778, 0.9075], ["O", 0.0221, 0.2184, 0.9194], ["O", 0.7042, 0.1729, 0.8456], ["O", 0.9088, 0.7208, 0.7564], ["Ta", 0.1344, 0.1476, 0.9387], ["O", 0.9995, 0.5259, 0.6317], ["O", 0.5727, 0.1801, 0.7328], ["Ta", 0.4813, 0.8365, 0.6529], ["Ta", 0.9183, 0.7431, 0.7956], ["O", 0.183, 0.8641, 0.6319], ["In", 0.007, 0.3377, 0.7173], ["Ta", 0.882, 0.0777, 0.8927], ["O", 0.536, 0.5038, 0.9603], ["Ta", 0.9425, 0.3551, 0.9325], ["O", 0.8313, 0.8604, 0.798], ["O", 0.6629, 0.5601, 0.798], ["O", 0.5263, 0.0045, 0.6305], ["O", 0.6223, 0.8653, 0.9601], ["O", 0.9794, 0.9805, 0.6322], ["O", 0.7377, 0.6325, 0.9112], ["In", 0.5514, 0.1153, 0.8154], ["O", 0.899, 0.4311, 0.752], ["O", 0.0918, 0.0718, 0.7537], ["O", 0.1929, 0.305, 0.7206], ["O", 0.6976, 0.9575, 0.9059], ["In", 0.6849, 0.1732, 0.6562], ["O", 0.6585, 0.6721, 0.8631], ["O", 0.0576, 0.9257, 0.6993], ["In", 0.2518, 0.8501, 0.7784], ["O", 0.7395, 0.8801, 0.748], ["O", 0.1861, 0.3273, 0.6323], ["O", 0.4567, 0.9424, 0.7898]]}, "definitions": "The barrier for holes is the channel's valence edge less the insulator's, and that for electrons is the insulator's conduction edge less the channel's. By our own rule, the glass's valence edge passes over one filled level for every 20 anions, which in oxides usually puts it 0.2 to 0.7 eV under the highest, and with nitrogen can put it further. Its conduction edge passes over up to as many empty levels that are spread over fewer than ten atoms.", "run_times": ["r²SCAN and HSE06 on the channel's crystal (4 atoms): 11 s on 16 vCPUs (Intel Xeon).", "melt, quench and vibrations of the glass with PET-MAD, 6 runs (108 atoms): 1,815 to 2,124 s each on 4 vCPUs (AMD EPYC).", "r²SCAN relaxation of the glass in the DFT code, 6 runs (108 atoms): 241 to 476 s each on 16 vCPUs (AMD EPYC).", "levels of the glass in the DFT code, once with HSE06 and twice with dielectric-dependent PBE0, 6 runs (108 atoms): 308 to 527 s each on 16 vCPUs (AMD EPYC, Intel Xeon).", "melt and quench of the insulator on the channel with PET-MAD, 10 runs (285 atoms): 1,039 to 3,995 s each on 16 vCPUs (AMD EPYC).", "r²SCAN relaxation of the stack in the DFT code, 10 runs (375 atoms): 354 to 911 s each on 16 vCPUs (AMD EPYC, Intel Xeon)."]}